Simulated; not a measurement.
{"formula": "Sc3N2", "space_group": "R-3m", "property": "plasma frequency and Fermi velocity", "method": {"name": "r²SCAN", "program": "The DFT code and BoltzTraP2 26.3.1", "known_error": "In our tests on 28 metals, its plasma frequencies missed the measured ones by 13% in the median and were mostly too high, most of all in the magnets Fe and FeSn, at 1.7 and 2.6 times the measured."}, "notes": ["BoltzTraP2 interpolated the bands from 319 irreducible k-points. The sums over the Fermi surface are at 300 K, without spin–orbit coupling. The plasma frequency is Drude's, unscreened. All electrons are taken to have one mean free path λ, which isn't calculated. Correlations that make electrons heavier are left out.", "These are the figures of the magnetic order that is given, and can change much with that order."], "caution": "The crystal's structure or ground state is in some doubt; see the notes after the results.", "structure": {"cell": {"a": 3.208, "c": 23.96}, "sites": [["Sc", "3a", 0, 0, 0], ["Sc", "6c", 0, 0, 0.2292], ["N", "6c", 0, 0, 0.3891]], "relaxed_in": "r²SCAN", "starting_structure": "a calculated one, made by putting other elements into a structure from the Materials Project or the Crystallography Open Database and relaxing it with the learned potential PET-OMat"}, "values": {"plasma_frequency_eV": 2.82, "rms_fermi_velocity_1e5_m_per_s": 2.78, "resistivity_times_mean_free_path_1e-16_ohm_m2": 19.2, "lowest_plasma_frequency_eV": 2.02, "highest_plasma_frequency_eV": 3.14, "resistivity_times_mean_free_path_along_best_axis_1e-16_ohm_m2": 15.9, "resistivity_times_mean_free_path_along_worst_axis_1e-16_ohm_m2": 32.5}, "ground_state": {"method": "r²SCAN", "program": "dft", "energy_above_hull_meV_per_atom": 24, "magnetic_order": "antiferromagnetic"}, "notes_on_the_results": {"notes": ["The plasma frequency is 3.14 eV in the ab plane and 2.02 along c, with a root mean square of 2.82. On their own k-mesh, these sums have 0.56 states per eV and atom at the Fermi level.", "The resistivity times λ is 15.9 × 10⁻¹⁶ Ω m² in the ab plane and 32.5 along c, with a harmonic mean of 19.2.", "The remaining notes are on the crystal's structure and ground state.", "Another structure of this formula, one from Alexandria in space group P-3m1, lies 11 meV per atom below the crystal.", "Only some starts reach its moments, and DFT often gives such a metal moments that the real one lacks, so this one's may not be real."]}, "run_times": {"this_property": ["r²SCAN single point with band energies (5 atoms, 1,350 k-points, bands at 112 k-points, spin-polarised): 30 s on 4 vCPUs (AMD EPYC).", "r²SCAN single point with band energies, 2 runs (5 atoms, 1,350 k-points, spin-polarised): 11 s (bands at 320 k-points) and 13 s (bands at 319 k-points) on 16 vCPUs (AMD EPYC).", "BoltzTraP2, band interpolation and Boltzmann transport, 2 runs (5 atoms, 2 bands): 3 s (112 irreducible k-points) and 3 s (319 irreducible k-points) on 4 vCPUs (AMD EPYC).", "Together these used 8.8 vCPU-minutes."]}}